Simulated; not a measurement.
{"series": "Competing phases: rutile TiO₂ with 1 Mg for Ti in 16 formula units, made neutral, in the lowest arrangement found, stress-free", "what_changes": "what makes it neutral", "about": "These values are gathered from the members' own records, and the series may have further members that aren't given here. A pair of members is compared in the methods that have both. The methods disagree on it if two put it in opposite orders, each by more than any stated margin, and it's otherwise too close to tell if one is within that margin. Signs are counted likewise. A percentage is null where the mean size is within the margin. Agreement between methods doesn't show that they're right.", "quantities": [{"quantity": "the anatase phase's energy over the rutile one's, in meV per formula unit", "methods_and_checks": ["DFT in VASP at 0 K, in small ordered cells, from structures that the learned potential PET-MAD proposed. Each functional has its own relaxations, but for HSE06, which is on the r²SCAN+rVV10 structures. Of the checks against measurements that bear on such cells, r²SCAN+rVV10 passed none and missed 1, as the members' records say. A doped cell is one arrangement in one shape of cell, either of which can decide the sign of a change. Every method here puts undoped anatase, brookite and α-PbO₂-type TiO₂ below rutile, though all three are measured to lie above it."], "members": [{"member": "1 O vacancy", "r²SCAN+rVV10": 13.4, "PBEsol": -44.2, "LDA": -10.9, "HSE06": -77.2}, {"member": "1 W for Ti", "r²SCAN+rVV10": 29.2, "PBEsol": -28.6, "LDA": 1.9, "HSE06": -59.1}, {"member": "1 interstitial Mg", "r²SCAN+rVV10": 6.9, "PBEsol": -41.5, "LDA": -23.6, "HSE06": -67.7}, {"member": "2 F for O", "r²SCAN+rVV10": 21.2, "PBEsol": -36.1, "LDA": -8.9, "HSE06": -62.3}, {"member": "2 Sb for Ti", "r²SCAN+rVV10": 52.2, "PBEsol": -10.4, "LDA": 21.2, "HSE06": -37.4}, {"member": "2 Ta for Ti", "r²SCAN+rVV10": 10.8, "PBEsol": -47.7, "LDA": -19.4, "HSE06": -79.8}, {"member": "2 interstitial H", "r²SCAN+rVV10": 20.1, "PBEsol": -33.5, "LDA": -9.1, "HSE06": -60.0}], "agreement": {"margin": 1.5, "all methods": {"on_each_member's_sign": {"agree": 0, "disagree": 7}, "on_each_pair's_order": {"agree": 17, "disagree": 2, "too_close_to_tell": 2}}, "PBEsol against r²SCAN+rVV10": {"on_each_member's_sign": {"agree": 0, "disagree": 7}, "on_each_pair's_order": {"agree": 18, "disagree": 2, "too_close_to_tell": 1}, "mean_difference": -56.5, "mean_absolute_difference_as_percent_of_the_mean_size": 257.3, "mean_absolute_difference_in_changes_between_members_as_percent_of_their_mean_size": 29.3}, "LDA against r²SCAN+rVV10": {"on_each_member's_sign": {"agree": 2, "disagree": 5}, "on_each_pair's_order": {"agree": 20, "disagree": 0, "too_close_to_tell": 1}, "mean_difference": -28.9, "mean_absolute_difference_as_percent_of_the_mean_size": 131.7, "mean_absolute_difference_in_changes_between_members_as_percent_of_their_mean_size": 15.2}, "HSE06 against r²SCAN+rVV10": {"on_each_member's_sign": {"agree": 0, "disagree": 7}, "on_each_pair's_order": {"agree": 17, "disagree": 2, "too_close_to_tell": 2}, "mean_difference": -85.3, "mean_absolute_difference_as_percent_of_the_mean_size": 388.4, "mean_absolute_difference_in_changes_between_members_as_percent_of_their_mean_size": 41.6}}}, {"quantity": "the α-PbO₂-type phase's energy over the rutile one's, in meV per formula unit", "methods_and_checks": ["DFT in VASP at 0 K, in small ordered cells, from structures that the learned potential PET-MAD proposed. Each functional has its own relaxations, but for HSE06, which is on the r²SCAN+rVV10 structures. Of the checks against measurements that bear on such cells, r²SCAN+rVV10 passed none and missed 1, as the members' records say. A doped cell is one arrangement in one shape of cell, either of which can decide the sign of a change. Every method here puts undoped anatase, brookite and α-PbO₂-type TiO₂ below rutile, though all three are measured to lie above it."], "members": [{"member": "1 O vacancy", "r²SCAN+rVV10": 3.0, "PBEsol": 7.0, "LDA": -0.5, "HSE06": 21.9}, {"member": "1 W for Ti", "r²SCAN+rVV10": -8.4, "PBEsol": -4.8, "LDA": -8.9, "HSE06": 7.5}, {"member": "2 F for O", "r²SCAN+rVV10": -17.8, "PBEsol": -13.0, "LDA": -20.7, "HSE06": 2.0}, {"member": "2 Sb for Ti", "r²SCAN+rVV10": -10.4, "PBEsol": -8.8, "LDA": -15.7, "HSE06": 6.3}, {"member": "2 Ta for Ti", "r²SCAN+rVV10": -23.9, "PBEsol": -19.5, "LDA": -26.5, "HSE06": -7.6}], "agreement": {"margin": 1.5, "all methods": {"on_each_member's_sign": {"agree": 1, "disagree": 3, "too_close_to_tell": 1}, "on_each_pair's_order": {"agree": 9, "disagree": 0, "too_close_to_tell": 1}}, "PBEsol against r²SCAN+rVV10": {"on_each_member's_sign": {"agree": 5, "disagree": 0}, "on_each_pair's_order": {"agree": 10, "disagree": 0}, "mean_difference": 3.68, "mean_absolute_difference_as_percent_of_the_mean_size": 29.0, "mean_absolute_difference_in_changes_between_members_as_percent_of_their_mean_size": 11.4}, "LDA against r²SCAN+rVV10": {"on_each_member's_sign": {"agree": 4, "disagree": 0, "too_close_to_tell": 1}, "on_each_pair's_order": {"agree": 10, "disagree": 0}, "mean_difference": -2.96, "mean_absolute_difference_as_percent_of_the_mean_size": 23.3, "mean_absolute_difference_in_changes_between_members_as_percent_of_their_mean_size": 16.6}, "HSE06 against r²SCAN+rVV10": {"on_each_member's_sign": {"agree": 2, "disagree": 3}, "on_each_pair's_order": {"agree": 9, "disagree": 0, "too_close_to_tell": 1}, "mean_difference": 17.5, "mean_absolute_difference_as_percent_of_the_mean_size": 138.0, "mean_absolute_difference_in_changes_between_members_as_percent_of_their_mean_size": 16.5}}}]}